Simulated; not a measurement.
{"formula": "BaAgGa2Sn", "space_group": "Imm2", "property": "optical response and colour of a metal", "method": {"name": "r²SCAN", "program": "dft", "known_error": "In our tests on 21 metals, its reflectance near 633 nm missed the measured one by 4 percentage points in the median, but by 19 to 28 in copper, TiN and AuAl₂, and in an earlier test by 38 in VN."}, "notes": ["The spectrum is that of independent particles, without local fields or spin–orbit coupling. The free electrons' damping isn't calculated, but taken as 0.1 eV. The transitions between bands are smeared by 0.1 eV, and their lifetimes, which would smooth peaks and dips, are left out.", "A reflectance is a flat surface's at normal incidence, and the colour is that of its mirror reflection in daylight. They and ε are means over polarisations. The film is free-standing and has that mean ε, and the sunlight is AM1.5G. The sphere is far smaller than the wavelength, and a value for a range is a mean over photon energy. The dip is the lowest clear local minimum from 390 to 750 nm, and its place is only rough.", "r²SCAN puts the filled d bands of Ag too high, so any transitions from them begin too low, in a true metal by some tenths of an eV.", "The lowest plasmon is taken as the first energy at which ε₁ rises through zero with an ε₂ under 2, or under 5 if that zero is sharp. The strongest peak of energy loss can lie far higher. Over 8 eV ε₁ often grazes zero, so the plasmon can be many eV wide, and another zero could have counted. Its energy hasn't been tested against measurement."], "values": {"unscreened_plasma_energy_of_free_electrons_eV": 4.6, "least_unscreened_plasma_energy_over_polarisations_eV": 3.57, "polarisation_of_plasmon_and_onset": "along a", "lowest_plasmon_eV": 11.36, "interband_onset_eV": null, "reflectance_percent": {"450 nm": 54, "550 nm": 52, "633 nm": 55, "650 nm": 56}, "permittivity_at_633_nm": {"ε1": -1.8, "ε2": 16}, "dip_in_reflectance": {"wavelength_nm": 510, "reflectance_percent": 51}, "interband_ε2": {"0.5 eV": 74, "0.75 eV": 39, "1 eV": 27, "1.25 eV": 17, "1.5 eV": 20, "2 eV": 16, "3 eV": 15, "5 eV": 5.1}, "plasmonic_quality_−ε1/ε2_at_633_nm": 0.11, "colour_CIELAB": {"L*": 78, "a*": 3, "b*": -1, "C*": 3}, "sunlight_absorbed_by_an_opaque_piece_percent": 39, "daylight_through_a_10_nm_film_percent": 27, "width_of_hyperbolic_range_eV": 0.0, "absorption_of_a_small_sphere_in_water_um2_per_um3": {"400 to 700 nm": 15, "700 to 1350 nm": 5.9}, "mean_interband_ε2_from_800_to_2500_nm": 30}, "structure": {"cell": {"a": 4.565, "b": 4.763, "c": 11.442}, "sites": [["Ba", "2a", 0, 0, 0], ["Ag", "2a", 0, 0, 0.3786], ["Ga", "2a", 0, 0, 0.6089], ["Ga", "2b", 0, 0.5, 0.7455], ["Sn", "2b", 0, 0.5, 0.2498]], "relaxed_in": "r²SCAN", "starting_structure": "a calculated one from the Alexandria database"}, "ground_state": {"method": "r²SCAN", "program": "dft", "energy_above_hull_meV_per_atom": 43, "magnetic_order": "none"}, "notes_on_the_results": {"notes": ["The free electrons' plasma energy is 4.60 eV (5.4 along a, 4.7 along b and 3.6 along c). The plasmon is given for light polarised along a, where the crystal conducts best. That polarisation's ε₁ first rises through zero at 1.38 eV, but with an ε₂ of 22 that is too damped to count as a plasmon. The lowest zero that is sharp, or has little loss, is the plasmon at 11.36 eV.", "For light polarised along a, the ε₂ of the transitions between bands is already over 1 at 0.3 eV, the lowest energy that is looked at, so no onset is given. A clear window, in which it stays under 1 just above the plasmon, is looked for only where the plasmon lies under 5 eV.", "At 633 nm, by axis, ε is −7.9 + 16i along a, −5.3 + 15i along b and 7.9 + 16i along c. Depending on the polarisation, it reflects 62% along a, 57% along b and 45% along c, a contrast of 17 points.", "The absorption of a small sphere of it in water has no strong, clear peak between 0.5 and 5 eV, but rises to 112 μm² per μm³ by 5 eV. The sphere's plasmon needs ε₁ near −3.5 and a small ε₂.", "From 1.29 eV to 2.85 eV, ε₁ is negative for one polarisation and positive for another, and that is the widest of several such stretches. But to count as hyperbolic it has to be larger in size than ε₂ in both, and no such range is 0.05 eV wide. Within that stretch it comes nearest at 1.80 eV, where ε is −14 + 20i along a, −7.8 + 15i along b and 7.9 + 14i along c."]}, "run_times": {"this_property": ["r²SCAN single point with independent-particle optics (5 atoms, 480 k-points, 240-point k-mesh for the optics, 76 bands, k·p interpolation between the k-points): 50 s on 4 vCPUs (AMD EPYC)."]}}